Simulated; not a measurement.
{"formula": "TiCoRhGe", "space_group": "F-43m", "property": "orbital make-up of the electronic states", "method": {"name": "r²SCAN, with Löwdin's projections of the states", "program": "our DFT code", "known_error": "In our tests on 61 crystals, our DFT code and VASP agreed within 0.05 eV on a centre and 1 point on a share nine times in ten, but another choice of orbitals often changes a share by 10 to 60% of itself, and typically moves a centre by 0.1 eV, or by 0.3 for an early metal's d and 0.7 for a metal's p."}, "notes": ["Our DFT code projects the states on free atoms' orbitals, made orthogonal by Löwdin's method, and our own script averages over energy, so counts and shares are approximate.", "A shell's centre is the mean energy of the middle 80% of its filled states, over all its element's atoms, and its marks are the means around their 10% and 90% points. Its count includes its share of the bonds, so a formally empty shell has one too.", "Energies are from the Fermi level, and states are counted down to −12 eV, or −17 for Ti 3d, Ge 4s and Ge 4p. A shell may have gaps between its marks, so its centre is a mean and needn't be a level. Weight in a distant band can pull a mark far out, and the centre too.", "Densities of states are of both spins, and are converged to about 5%, except beside narrow peaks and in dips. Those at the Fermi level are averaged over about 0.1 eV, so beside a steep edge they take in its tail.", "The rest of the states lies in shells that aren't named, such as most elements' outer s, or in no orbital, as between the atoms. Most metals' empty p shells aren't projected on, so their neighbours' counts and shares take in part of that weight.", "The remaining notes are on the crystal's structure and ground state.", "r²SCAN puts the magnetic metals Cr, Fe and Co too low in energy beside many of their compounds, so one that has been made can seem unstable, most of all where that element is among its competing phases.", "r²SCAN can give a metal moments that are too large, or that the real one lacks, and can choose the wrong order."], "caution": "The crystal's structure or ground state is in some doubt; see the notes after the results.", "structure": {"cell": {"a": 5.991}, "sites": [["Ti", "4a", 0, 0, 0], ["Co", "4c", 0.25, 0.25, 0.25], ["Rh", "4d", 0.75, 0.75, 0.75], ["Ge", "4b", 0.5, 0.5, 0.5]], "relaxed_in": "r²SCAN", "starting_structure": "a calculated one from the Alexandria database"}, "values": {"filled_shells": {"Ti 3d": {"electrons_per_atom": 2.9, "centre_eV": -2.86, "lower_mark_eV": -5.9, "upper_mark_eV": -0.7}, "Co 3d": {"electrons_per_atom": 7.8, "centre_eV": -2.71, "lower_mark_eV": -4.6, "upper_mark_eV": -1.3}, "Rh 4d": {"electrons_per_atom": 8.3, "centre_eV": -3.76, "lower_mark_eV": -5.7, "upper_mark_eV": -1.9}, "Ge 4s": {"electrons_per_atom": 1.4, "centre_eV": -10.39, "lower_mark_eV": -11.3, "upper_mark_eV": -5.6}, "Ge 4p": {"electrons_per_atom": 3.2, "centre_eV": -4.66, "lower_mark_eV": -6.7, "upper_mark_eV": -1.4}}, "states_at_the_fermi_level_per_eV_per_atom": 0.13, "mean_states_per_eV_per_atom_in_ranges_from_the_fermi_level": {"−1.5 to 0 eV": 0.48, "−0.3 to 0 eV": 0.17, "0 to 0.3 eV": 0.13, "0 to 1.5 eV": 0.98}, "shares_at_the_fermi_level_percent": {"Ti 3d": 51, "Rh 4d": 21, "Co 3d": 12, "Ge 4p": 8, "Ge 4s": 1, "the rest": 8}, "states_at_the_fermi_level_per_eV_per_atom_of_its_element": {"Ti 3d": 0.26, "Co 3d": 0.059, "Rh 4d": 0.11, "Ge 4s": 0.003, "Ge 4p": 0.041}}, "ground_state": {"method": "r²SCAN", "program": "our DFT code", "energy_above_hull_meV_per_atom": 34, "magnetic_order": "ferromagnetic"}, "notes_on_the_results": {"notes": ["Within 1.5 eV of the Fermi level the density of states, per eV and atom and averaged over about 0.1 eV, is highest (1.81) at +1.40 eV. Within 1.5 eV of the Fermi level it is lowest (0.12) at +0.05 eV.", "The remaining notes are on the crystal's structure and ground state.", "The crystal's relaxation moved far from the starting structure.", "The crystal's relaxation began in space group I-4m2 with 4 atoms in the primitive cell, and ended within 0.03 Å of the higher symmetry of space group F-43m."]}, "run_times": {"this_property": ["Our DFT code, r²SCAN single point with density of states (4 atoms, 12×12×12 k-mesh, 22×22×22 k-mesh for the density of states, spin-polarised): 71 s on 16 vCPUs (Intel Xeon)."]}}